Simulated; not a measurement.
{"formula": "RuS2", "space_group": "Pa-3", "property": "point defect", "of": {"defect": "N on S's site"}, "method": {"name": "HSE06 supercell at one k-point, with the atoms held where r²SCAN left them after a search in PBEsol, and corrected for its size", "program": "VASP 6.6.1, with our DFT code for the band gap and the permittivities, and pydefect 0.10.1 for the correction", "known_error": "Only two deep acceptors' levels were checked, which were 0.06 and 0.13 eV deeper than measured."}, "notes": ["Charges from +1 to −1 were calculated, in a supercell of 48 atoms whose images lie 9.8 Å apart. There, at one mean-value k-point, away from Γ, VASP relaxed seven defect structures with PBEsol, and then, with r²SCAN, the best at each charge that the defect held. A relaxation stops, often at its first step in the second functional, once it is predicted to gain under 4 meV more in the first or 8 meV in the second, and that gain is counted. One that runs out of steps may have up to 50 meV left. The size correction (after Kumagai and Oba) uses a static permittivity of 17.5.", "Only the nearest neighbours are listed, so longer bonds may be left out."], "structure": {"cell": {"a": 5.632}, "sites": [["Ru", "4a", 0, 0, 0], ["S", "8c", 0.3879, 0.3879, 0.3879]], "relaxed_in": "r²SCAN", "starting_structure": "a measured one from the Crystallography Open Database"}, "values": {"host_band_gap_eV": 1.73, "stable_charges": [1, 0, -1], "transition_levels": [{"charges": "+1/0", "above_valence_band_eV": 0.52, "below_conduction_band_eV": 1.21}, {"charges": "0/-1", "above_valence_band_eV": 0.85, "below_conduction_band_eV": 0.88}]}, "ground_state": {"method": "r²SCAN", "program": "our DFT code", "energy_above_hull_meV_per_atom": 0, "magnetic_order": "none"}, "notes_on_the_results": {"notes": ["VASP then ran HSE06 on three of the defect's structures and on the perfect cell, with the atoms held. Those are the states that were stable in r²SCAN or might become so, and the hybrid hasn't tested any other charge. The valence-band top is the perfect cell's highest level, moved by r²SCAN's step from its k-point to the true top, and the gap of 1.7 eV is HSE06's by our DFT code.", "As the Fermi level rises through the gap, the defect's charge goes from +1 to 0, then −1. (+1/0) lies 0.52 eV above the valence-band top and 1.21 eV below the conduction-band bottom. (0/−1) lies 0.85 eV above the valence-band top and 0.88 eV below the conduction-band bottom.", "Counting from the valence-band top, the study from r²SCAN's energies, in the same gap, has (+1/0) at 0.74 eV; (0/−1) at 0.96 eV.", "At a charge of −1, it has 1 S at 1.76 Å and 3 Ru at 2.32 to 2.35 Å, where S had 1 S at 2.19 Å and 3 Ru at 2.36 Å. At a charge of 0, with one unpaired electron and 80% of the atoms' spin on two Ru and one N, it has 1 S at 1.75 Å and 2 Ru at 2.17 to 2.26 Å, where S had 1 S at 2.19 Å and 3 Ru at 2.36 Å (of which 1 Ru is now 2.59 Å away), and lies 0.3 Å off the site. At a charge of +1, it has 1 S at 1.89 Å and 2 Ru at 1.99 to 2.08 Å, where S had 1 S at 2.19 Å and 3 Ru at 2.36 Å (of which 1 Ru is now 2.93 Å away), and lies 0.5 Å off the site.", "The remaining notes are on the crystal's structure and ground state.", "An estimate puts this formula's other structure higher. It rests on a stored DFT result in ABINIT's r²SCAN, shifted by a fit to the scale of our DFT code's r²SCAN. Only the shift depends on a structure that a learned potential relaxed.", "At its size, the gap in r²SCAN is typically 20 to 40% too narrow, by our tests, and can be under half the real one."]}, "run_times": {"this_property": ["Our DFT code, r²SCAN single point (12 atoms, 54 k-points): 6 s on 4 vCPUs (AMD EPYC).", "Our DFT code, HSE06 single point with band energies (12 atoms, 5×5×5 k-mesh, bands at 3 k-points): 54 s on 16 vCPUs (AMD EPYC).", "Our DFT code, r²SCAN single point with band energies (12 atoms, 5×5×5 k-mesh, bands at 4 k-points): 6 s on 4 vCPUs (AMD EPYC).", "Our DFT code, r²SCAN DFPT Γ-point phonons, permittivity and Born charges with their ground state (12 atoms, 128 k-points, further k-points of its own for the field's response): 30 s on 16 vCPUs (AMD EPYC).", "pydefect, finite-size charge corrections, 8 runs: 2 to 3 s each on 4 vCPUs, summing to 18 s.", "Its runs, timed or not, include those on the perfect crystal, and the semilocal search for the defect's structures."]}}